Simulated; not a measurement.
{"formula": "Sn3IrS8", "space_group": "C2/m", "property": "one free layer's structure and bands, and the energy to peel it off the crystal", "method": {"name": "r²SCAN+rVV10", "program": "dft", "known_error": "Layers with moments or a Hubbard U are all but untested against measurement, and in our tests of r²SCAN+rVV10 on others its exfoliation energies lay within the wide scatter of measurements for three crystals and 35% under the one measurement for a fourth, and of gapless layers only graphene has been compared, whose work function it put 0.3 eV too low."}, "notes": ["The layer's values leave out spin–orbit coupling.", "r²SCAN can give a metal moments that the real one lacks, so the layer's may be false, and so may the bands that it has with them.", "The shortest contact between the crystal's layers is S–S.", "The layer was relaxed with about 14 Å of vacuum between its images, keeping its symmetry, and wasn't tested for distortions or unstable vibrations. Its cell is converged to about 0.3% by its stress, with any steps made between relaxations in fixed cells.", "The space group and the ground state are the bulk crystal's, as are the sizes of the errors in the later notes, though their warnings about the method hold for the layer too."], "caution": "Some of these results are doubtful; see the notes after them.", "values": {"exfoliation_energy_meV_per_Å2": 21.1, "exfoliation_energy_meV_per_atom": 82, "exfoliation_energy_from_a_better_stacking_meV_per_Å2": 22.1, "layer_band_gap_eV": 0.0, "layer_states_at_fermi_level_per_eV_per_atom": 0.54, "layer_gap_of_one_spin_eV": 2.31, "layer_work_function_eV": 6.73, "layer_magnetic_order": "ferromagnetic", "layer_net_moment_μB_per_formula_unit": 1.0, "layer_thickness_between_outermost_nuclei_Å": 3.01, "layer_strain_when_freed_percent": {"least": -1.3, "greatest": -0.9}, "layer_spacing_in_the_crystal_Å": 5.43, "shortest_contact_between_layers_Å": 3.21}, "structure": {"free_layer": {"layer_group_in_its_standard_setting": "p-3m1", "cell": {"a": 7.253, "b": 7.253, "gamma": 120.0}, "columns": ["element", "x", "y", "height_Å", "moment_within_its_sphere_μB"], "atoms": [["Sn", 0.0, 0.5, 0.0, 0.0], ["Sn", 0.5, 0.0, 0.0, 0.0], ["Sn", 0.5, 0.5, 0.0, 0.0], ["Ir", 0.0, 0.0, 0.0, 0.3], ["S", 0.3333, 0.6667, -1.505, 0.17], ["S", 0.3111, 0.1555, -1.361, 0.02], ["S", 0.8445, 0.1555, -1.361, 0.02], ["S", 0.8445, 0.6889, -1.361, 0.02], ["S", 0.1555, 0.3111, 1.361, 0.02], ["S", 0.1555, 0.8445, 1.361, 0.02], ["S", 0.6889, 0.8445, 1.361, 0.02], ["S", 0.6667, 0.3333, 1.505, 0.17]], "relaxed_in": "r²SCAN+rVV10"}, "bulk_crystal": {"cell": {"a": 12.724, "b": 7.318, "c": 8.293, "beta": 139.12}, "sites": [["Sn", "2a", 0, 0, 0], ["Sn", "4e", 0.25, 0.25, 0], ["Ir", "2b", 0, 0.5, 0], ["S", "4i", 0.0303, 0, 0.7262], ["S", "4i", 0.4664, 0, 0.2475], ["S", "8j", 0.1986, 0.2678, 0.2448]], "relaxed_in": "r²SCAN+rVV10", "starting_structure": "a calculated one, made by putting other elements into a structure from the Materials Project or the Crystallography Open Database and relaxing it with the learned potential PET-OMat"}}, "ground_state": {"method": "r²SCAN+rVV10", "program": "dft", "energy_above_hull_meV_per_atom": 35, "magnetic_order": "none"}, "notes_on_the_results": {"notes": ["By an estimate from runs of rigid layers, the crystal would gain 1.0 meV/Å² by sliding its layers to another stacking.", "The layer is a half-metal, whose Fermi level lies in the gap of one spin.", "Unlike the crystal, the free layer has moments, from a start with parallel spins, which alone was tried.", "The remaining notes are on the crystal's structure and ground state.", "The ground state's Fermi level lies about 0.3 eV below a gap of about 1.7 eV, with 1 hole between them for every 12 atoms."]}, "run_times": {"this_property": ["r²SCAN+rVV10 single point, 13 runs (12 atoms): from 10 s (64 k-points, cell with vacuum) to 37 s (768 k-points) on 16 vCPUs (AMD EPYC), summing to 5.7 min.", "r²SCAN+rVV10 relaxation in a fixed cell, 4 runs (12 atoms, 64 k-points, spin-polarised, cell with vacuum): from 26 s (5 steps) to 29 s (4 steps) on 16 vCPUs (AMD EPYC), summing to 1.9 min.", "r²SCAN+rVV10 single point with band energies, 2 runs (12 atoms, 64 k-points, spin-polarised, cell with vacuum): 26 s (bands at 54 k-points) and 26 s (bands at 61 k-points) on 16 vCPUs (AMD EPYC).", "Together these used 2.2 vCPU-hours."]}}